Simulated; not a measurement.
{"formula": "Rb2MnSbF6", "space_group": "I4/mmm", "property": "band gap", "method": {"name": "HSE06, without phonons or spin–orbit coupling, but for the values that name the coupling", "program": "dft", "known_error": "We have no test on such magnets, and in our tests on 44 magnetic insulators of 3d metals HSE06 missed the measured gap by 0.7 eV on average."}, "notes": ["Whether the gap is direct is judged in the zone of the magnetic cell, which is twice as large as the crystal's primitive cell and folds its bands.", "That is with the moments along c, and is only an estimate, since a magnet's band edges may be other states in the two methods.", "The remaining notes are on the crystal's structure and ground state.", "r²SCAN+U can choose the wrong magnetic order, or give one to a crystal that really has none."], "caution": "The crystal's structure or ground state is in some doubt; see the notes after the results.", "structure": {"cell": {"a": 6.096, "c": 10.226}, "sites": [["Rb", "4d", 0, 0.5, 0.25], ["Mn", "2a", 0, 0, 0], ["Sb", "2b", 0, 0, 0.5], ["F", "4e", 0, 0, 0.1984], ["F", "8h", 0.2466, 0.2466, 0]], "relaxed_in": "r²SCAN+U (U = 1.7 eV on Mn)", "starting_structure": "a calculated one from the Alexandria database"}, "values": {"band_gap_eV": 2.19, "gap_type": "indirect", "least_direct_gap_eV": 2.26, "band_gap_with_spin_orbit_eV": 2.15, "sizes_of_the_largest_moments_within_atomic_spheres_μB": {"Mn": 4.16, "Sb": 0.17}}, "ground_state": {"method": "r²SCAN+U", "program": "dft", "energy_above_hull_meV_per_atom": 227, "band_gap_eV": 1.48, "band_gap_with_spin_orbit_eV": 1.44, "magnetic_order": "antiferromagnetic", "kind_of_order_is_decided_in_this_method": false}, "notes_on_the_results": {"notes": ["The gap with spin–orbit coupling is HSE06's, less the 0.04 eV that the coupling takes from the gap in r²SCAN+U on this structure.", "The remaining notes are on the crystal's structure and ground state.", "The crystal's relaxation moved far from the starting structure.", "The magnetic order is undecided, since the orders that were compared may have ended in different structures or states.", "Against the structure on which the magnetic orders were first compared, the lowest one's relaxation strains the crystal by up to 10.9% and shifts atoms by up to 0.24 Å."]}, "run_times": {"this_property": ["HSE06 single point with band energies (20 atoms, 18 k-points, bands at 4 k-points, spin-polarised): 23 s on 16 vCPUs (Intel Xeon)."]}}